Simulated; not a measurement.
{"material": "GeSe on WS₂", "family": "stacked monolayers of unlike semiconductors", "design": {"first": "WS2", "second": "GeSe"}, "what": "The band offsets of one monolayer on another. The barrier for an electron is the second sheet's conduction edge less the first's, and for a hole the first's valence edge less the second's. Where a sheet's two faces are of different elements, the one named last faces the other sheet. A polar sheet's free structure may be given either way up. No sheet's stability was tested. Structures are Cartesian, in Å.", "method": "Each free sheet is relaxed in r²SCAN+rVV10 within its structure type, after a rough relaxation in PBEsol. Its band edges against the vacuum are HSE06's, with r²SCAN's shift by spin–orbit coupling. A slightly strained common cell, relaxed in r²SCAN+rVV10, adds the dipole that joining makes. It stands for a twisted or incommensurate stack, on which the spacing and binding depend. The sheets' mixing of states and screening of each other are left out, as are excitons, and an alloy is one ordered cell. All is in VASP, without spin polarisation.", "check_against_measurements": {"summary": "No barrier for electrons was scored against a measurement in this family. Five between dichalcogenides of Mo, W or Pt were missed by 0.07 eV on average (Baranowski 2017, Li 2021, Catanzaro 2023, Zhao 2024, Zhang 2025). The one that was found for another sheet, from MoS₂ into BN, is converted from two measurements for holes that disagree (Xing 2020, Huberich 2026), and the calculation is 1.3 eV under their mean. The barrier for holes failed its check, mostly through doubtful measurements that it missed by up to 2.8 eV, as from WSe₂ into SnS₂ (Zribi 2019). It was 0.4 to 0.5 eV too small into BN from three dichalcogenides (Ulstrup 2019, Sushko 2020, Magorrian 2022), and 0.4 too large from MoSe₂ into PbI₂ (Xiao 2020). From WS₂ into GaS it is 0.97 eV, against 0.58 for stoichiometric GaS and 0.92 for a sulphur-poor film (Lu 2021). The least change below is a guess from those misses. No binding energy was checked.", "properties": {"barrier for electrons": {"bar": "unchecked", "least_change_taken_as_resolved": "0.6 eV"}}, "failed": {"barrier for holes": "an error in a change of 1.12 eV, against a bar of 0.35 and 1.07 for predicting no change, mostly through three doubtful measurements among nine"}}, "first": {"name": "WS2", "formula": "WS2", "structure_type": "trigonal prisms, like MoS₂", "edges_against_the_facing_vacuum_eV": {"r2SCAN": {"valence": -5.894, "conduction": -3.929}, "HSE06": {"valence": -6.093, "conduction": -3.777}, "HSE06_with_spin_orbit_shift": {"valence": -5.878, "conduction": -3.834}}, "edges_in_this_cell's_zone": ["K", "K"], "gap_eV": 2.044, "least_direct_gap_eV": 2.044, "vacuum_rise_from_far_to_facing_side_eV": -0.0, "before_relaxing": {"symbols": ["S", "W", "S"], "cell": [[3.1702, 0.0, 0.0], [-1.5851, 2.745474, 0.0], [0.0, 0.0, 17.166287]], "positions": [[0.0, 1.830316, 7.0], [0.0, 0.0, 8.583144], [0.0, 1.830316, 10.166287]]}, "relaxed": {"symbols": ["S", "W", "S"], "cell": [[3.173337, 0.0, 0.0], [-1.586668, 2.74819, 0.0], [0.0, 0.0, 17.126216]], "positions": [[-0.0, 1.832127, 7.0], [-0.0, 0.0, 8.563108], [-0.0, 1.832127, 10.126216]]}}, "second": {"name": "GeSe", "formula": "GeSe", "structure_type": "puckered, like black phosphorus", "edges_against_the_facing_vacuum_eV": {"r2SCAN": {"valence": -4.908, "conduction": -3.314}, "HSE06": {"valence": -5.065, "conduction": -3.193}, "HSE06_with_spin_orbit_shift": {"valence": -5.048, "conduction": -3.229}}, "edges_in_this_cell's_zone": ["0.55 Å⁻¹ from Γ", "0.65 Å⁻¹ from Γ"], "gap_eV": 1.819, "least_direct_gap_eV": 2.076, "vacuum_rise_from_far_to_facing_side_eV": -0.0, "before_relaxing": {"symbols": ["Ge", "Se", "Ge", "Se"], "cell": [[3.96, 0.0, 0.0], [0.0, 4.368, 0.0], [0.0, 0.0, 16.544]], "positions": [[0.0, 0.17472, 9.544], [1.98, 2.00928, 9.544], [1.98, 2.35872, 7.0], [0.0, -0.17472, 7.0]]}, "relaxed": {"symbols": ["Ge", "Se", "Ge", "Se"], "cell": [[3.786147, 0.0, 0.0], [0.0, 4.580577, 0.0], [0.0, 0.0, 16.58345]], "positions": [[0.0, 0.279277, 9.58345], [1.893074, 2.011011, 9.462981], [1.893074, 2.569566, 7.0], [0.0, 4.3013, 7.120468]]}}, "alignment": "type II, with electrons in WS₂ and holes in GeSe, 1.22 eV apart", "barriers_from_first_into_second_eV": {"electron": 0.601, "hole": -0.826}, "stack": {"principal_strains": [[0.0168, -0.0187], [0.0198, -0.016]], "spacing_A": 3.302, "rigid_binding_meV_per_A2": 19.3, "rise_of_second_sheet_by_the_dipole_eV": -0.004, "before_relaxing": {"symbols": ["S", "W", "S", "S", "W", "S", "S", "W", "S", "S", "W", "S", "S", "W", "S", "S", "W", "S", "S", "W", "S", "S", "W", "S", "S", "W", "S", "S", "W", "S", "S", "W", "S", "S", "W", "S", "Ge", "Se", "Ge", "Se", "Ge", "Se", "Ge", "Se", "Ge", "Se", "Ge", "Se", "Ge", "Se", "Ge", "Se", "Ge", "Se", "Ge", "Se", "Ge", "Se", "Ge", "Se"], "cell": [[9.342305, 0.0, 0.0], [-1e-06, 11.177096, 0.0], [0.0, 0.0, 23.471666]], "positions": [[6.228203, 1.862849, 7.0], [7.785254, 2.794274, 8.563108], [6.228203, 1.862849, 10.126216], [4.671151, 10.245671, 7.0], [6.228204, -0.0, 8.563108], [4.671151, 10.245671, 10.126216], [6.228203, 7.451397, 7.0], [7.785254, 8.382822, 8.563108], [6.228203, 7.451397, 10.126216], [4.671152, 4.657123, 7.0], [6.228203, 5.588548, 8.563108], [4.671152, 4.657123, 10.126216], [3.114101, 1.862849, 7.0], [4.671152, 2.794274, 8.563108], [3.114101, 1.862849, 10.126216], [1.55705, 10.245671, 7.0], [3.114102, -0.0, 8.563108], [1.55705, 10.245671, 10.126216], [3.114101, 7.451397, 7.0], [4.671152, 8.382822, 8.563108], [3.114101, 7.451397, 10.126216], [1.55705, 4.657123, 7.0], [3.114101, 5.588548, 8.563108], [1.55705, 4.657123, 10.126216], [-0.0, 1.862849, 7.0], [1.557051, 2.794274, 8.563108], [-0.0, 1.862849, 10.126216], [7.785253, 10.245671, 7.0], [0.0, 0.0, 8.563108], [7.785253, 10.245671, 10.126216], [-1e-06, 7.451397, 7.0], [1.55705, 8.382822, 8.563108], [-1e-06, 7.451397, 10.126216], [7.785254, 4.657123, 7.0], [-1e-06, 5.588548, 8.563108], [7.785254, 4.657123, 10.126216], [0.594799, 7.621398, 13.888216], [2.360776, 5.758548, 14.008685], [2.930376, 5.758548, 16.471666], [4.696352, 7.621398, 16.351198], [5.265951, 7.621398, 13.888216], [7.031929, 5.758548, 14.008685], [7.601528, 5.758548, 16.471666], [9.367505, 7.621398, 16.351198], [0.594799, 3.895699, 13.888216], [2.360776, 2.032849, 14.008685], [2.930376, 2.032849, 16.471666], [4.696353, 3.895699, 16.351198], [5.265952, 3.895699, 13.888216], [7.031929, 2.032849, 14.008685], [7.601529, 2.032849, 16.471666], [9.367506, 3.895699, 16.351198], [0.594799, 0.17, 13.888216], [2.360775, 9.484246, 14.008685], [2.930375, 9.484246, 16.471666], [4.696353, 0.17, 16.351198], [5.265952, 0.17, 13.888216], [7.031928, 9.484246, 14.008685], [7.601528, 9.484246, 16.471666], [9.367506, 0.17, 16.351198]]}, "relaxed": {"symbols": ["S", "W", "S", "S", "W", "S", "S", "W", "S", "S", "W", "S", "S", "W", "S", "S", "W", "S", "S", "W", "S", "S", "W", "S", "S", "W", "S", "S", "W", "S", "S", "W", "S", "S", "W", "S", "Ge", "Se", "Ge", "Se", "Ge", "Se", "Ge", "Se", "Ge", "Se", "Ge", "Se", "Ge", "Se", "Ge", "Se", "Ge", "Se", "Ge", "Se", "Ge", "Se", "Ge", "Se"], "cell": [[9.342305, 0.0, 0.0], [-1e-06, 11.177096, 0.0], [0.0, 0.0, 23.020722]], "positions": [[6.228844, 1.859143, 7.000566], [7.786323, 2.800453, 8.567769], [6.224566, 1.860498, 10.127548], [4.672254, 10.242017, 7.001726], [6.228236, 0.005592, 8.567384], [4.671569, 10.23765, 10.133827], [6.229491, 7.448001, 7.001619], [7.786448, 8.391749, 8.565126], [6.230786, 7.449868, 10.131082], [4.672484, 4.655075, 7.000905], [6.230301, 5.594972, 8.567571], [4.670804, 4.658226, 10.129644], [3.114669, 1.858995, 7.000155], [4.671452, 2.802654, 8.563301], [3.119376, 1.858907, 10.128359], [1.558622, 10.242266, 7.001061], [3.115901, 0.006125, 8.566856], [1.553842, 10.246081, 10.128666], [3.11467, 7.448514, 7.001612], [4.671298, 8.388218, 8.566865], [3.114831, 7.449181, 10.137665], [1.557759, 4.653575, 7.001665], [3.114554, 5.597587, 8.566015], [1.558674, 4.652614, 10.130069], [0.001049, 1.860643, 7.00174], [1.558022, 2.799638, 8.567616], [0.000837, 1.8597, 10.137603], [7.785428, 10.242538, 7.0], [0.000452, 0.008909, 8.563731], [7.790176, 10.247171, 10.131403], [9.343401, 7.447984, 7.000521], [1.558401, 8.389325, 8.56714], [9.341402, 7.447186, 10.125078], [7.786241, 4.653386, 7.001538], [9.342267, 5.59286, 8.566419], [7.786616, 4.649719, 10.134862], [0.602201, 7.62203, 13.441036], [2.357085, 5.757623, 13.552186], [2.937975, 5.758073, 16.018322], [4.682812, 7.621362, 15.899407], [5.269066, 7.620275, 13.430534], [7.022072, 5.761618, 13.550411], [7.609416, 5.758097, 16.01907], [0.010556, 7.621494, 15.905607], [0.599693, 3.894828, 13.430129], [2.349135, 2.035181, 13.560504], [2.937767, 2.032067, 16.020722], [4.683067, 3.896375, 15.900413], [5.273156, 3.888554, 13.436286], [7.036638, 2.033261, 13.563132], [7.608452, 2.032243, 16.018455], [0.011984, 3.898937, 15.897117], [0.600106, 0.166402, 13.429515], [2.36077, 9.48413, 13.557446], [2.937999, 9.482387, 16.0182], [4.683636, 0.171919, 15.895976], [5.273103, 0.173743, 13.432684], [7.021357, 9.481101, 13.555267], [7.608953, 9.482237, 16.019578], [0.013166, 0.169178, 15.893685]]}}, "run_times": ["r²SCAN+rVV10 relaxation of a free sheet in VASP, on 10×10 k-points (3 atoms): 177 s on 16 vCPUs (AMD EPYC).", "r²SCAN and HSE06 bands of a free sheet in VASP, on 18×18 k-points (3 atoms): 328 s on 16 vCPUs (AMD EPYC).", "r²SCAN bands of a free sheet with spin–orbit coupling in VASP, on 36×36 k-points (3 atoms): 400 s on 16 vCPUs (AMD EPYC).", "r²SCAN+rVV10 relaxation of a free sheet in VASP, on 8×8 k-points (4 atoms): 1,366 s on 16 vCPUs (AMD EPYC).", "r²SCAN and HSE06 bands of a free sheet in VASP, on 12×10 k-points (4 atoms): 320 s on 16 vCPUs (AMD EPYC).", "r²SCAN bands of a free sheet with spin–orbit coupling in VASP, on 36×30 k-points (4 atoms): 1,749 s on 16 vCPUs (AMD EPYC).", "r²SCAN+rVV10 search for the stack's spacing in VASP, on 3×2 k-points (60 atoms): 1,558 s on 16 vCPUs (AMD EPYC).", "r²SCAN+rVV10 relaxation of the stack in VASP, on 3×2 k-points (60 atoms): 1,671 s on 16 vCPUs (AMD EPYC).", "r²SCAN+rVV10 energy and dipole of the stack in VASP, on 3×2 k-points (60 atoms): 696 s on 16 vCPUs (AMD EPYC).", "r²SCAN+rVV10 energy and dipole of the stack's lower sheet in VASP, on 3×2 k-points (36 atoms): 385 s on 16 vCPUs (AMD EPYC).", "r²SCAN+rVV10 energy and dipole of the stack's upper sheet in VASP, on 3×2 k-points (24 atoms): 497 s on 16 vCPUs (AMD EPYC)."]}